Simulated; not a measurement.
{"formula": "K2CuMgBr5", "space_group": "Cmc2_1", "property": "refractive index and optical absorption", "method": {"name": "r²SCAN+rVV10 by independent particles, moved to HSE06's gap, without excitons, local fields, phonons or spin–orbit coupling", "program": "dft", "known_error": "In our tests on 54 crystals with direct gaps over 1.2 eV, it missed the refractive index measured below the gap by 3% on average, while Abbe numbers were about a quarter too high, and absorption near the edge was often only half the measured."}, "notes": ["The onsets share the error of HSE06's gap. In our tests on 80 compounds of Cu or Ag, HSE06 missed the measured gap by 0.35 eV on average, and was usually too narrow.", "The remaining notes are on the crystal's structure and ground state.", "r²SCAN binds monovalent Cu in halides too weakly against divalent Cu and the metal, by 0.3 to 0.5 eV for each Cu atom in our tests against measurement. So it makes the real CuCl, CuBr and CuI unstable, and halides with less Cu too stable.", "r²SCAN+rVV10 puts Cu's and Ag's filled d levels too high, so such a compound's gap is typically 1 to 2 eV too narrow, and can close."], "values": {"refractive_index_at_long_wavelengths": 1.78, "electronic_permittivity": 3.16, "refractive_index_at_589_nm": 1.81, "refractive_index_at_589_nm_by_polarisation": {"along a": 1.83, "along b": 1.8, "along c": 1.81}, "birefringence_at_long_wavelengths": 0.025, "birefringence_at_589_nm": 0.03, "abbe_number": 34, "onset_of_direct_absorption_at_1_per_μm_eV": 3.8, "onset_above_band_gap_eV": 0.33, "onset_of_direct_absorption_at_10_per_μm_eV": 6.15, "direct_absorption_at_589_nm_per_μm": 0, "efficiency_of_an_ideal_solar_cell_0.5_μm_thick_by_direct_absorption_percent": 0.6}, "structure": {"cell": {"a": 4.086, "b": 18.595, "c": 13.192}, "sites": [["K", "4a", 0, 0.1181, 0], ["K", "4a", 0, 0.1265, 0.3719], ["Cu", "4a", 0, 0.4465, 0.2634], ["Mg", "4a", 0, 0.2035, 0.6742], ["Br", "4a", 0, 0.0591, 0.6648], ["Br", "4a", 0, 0.2945, 0.0382], ["Br", "4a", 0, 0.3044, 0.316], ["Br", "4a", 0, 0.3435, 0.6847], ["Br", "4a", 0, 0.5015, 0.424]], "relaxed_in": "r²SCAN+rVV10", "starting_structure": "a calculated one from the Alexandria database"}, "ground_state": {"method": "r²SCAN+rVV10", "program": "dft", "energy_above_hull_meV_per_atom": 18, "magnetic_order": "none"}, "notes_on_the_results": {"notes": ["Every transition is moved up by 1.15 eV, which makes the least direct gap 3.48 eV, as in HSE06. That is also its band gap.", "The transition across r²SCAN+rVV10's least direct gap, at Γ, is weak: its Kane energy 2|p|²/m is 0.39 eV, as a mean over polarisations (1.2 along a, 0.00 along b and 0.00 along c). The first transition at that point whose mean Kane energy is 1 eV or more lies 1.72 eV higher.", "Direct absorption that is under 1 per μm, but can still matter in a thick piece, begins at the least direct gap of 3.48 eV.", "Some polarisation reaches 1 per μm at 3.54 eV, and at 4.50 eV all of them do, a spread of 0.96 eV. By axis, it is first reached at 3.54 eV along a, 4.50 eV along b and 3.77 eV along c.", "Up to 10 eV, the mean ε₂, smoothed by 0.1 eV, has a peak of 6.1 at 9.1 eV."]}, "run_times": {"this_property": ["HSE06 single point with band energies (18 atoms, 20 k-points, bands at 2 k-points): 44 s on 16 vCPUs (Intel Xeon).", "r²SCAN+rVV10 single point with independent-particle optics (18 atoms, 40 k-points, 20-point k-mesh for the optics, 171 bands, k·p interpolation between the k-points): 3.2 min on 4 vCPUs (Intel Xeon).", "r²SCAN+rVV10 single point with independent-particle optics (18 atoms, 40 k-points, 1 k-point for the optics, 33 empty bands): 1.7 min on 4 vCPUs (Intel Xeon).", "Together these used 31 vCPU-minutes."]}}